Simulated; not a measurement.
{"formula": "KCu2(SO4)2(OH)·H2O", "space_group": "Cm", "property": "refractive index and optical absorption", "method": {"name": "r²SCAN by independent particles, moved to HSE06's gap, without excitons, local fields, phonons or spin–orbit coupling", "program": "dft", "known_error": "We have no test on magnets, and in our tests on 54 other crystals with direct gaps over 1.2 eV, it missed the refractive index measured below the gap by 3% on average."}, "notes": ["The onsets share the error of HSE06's gap. In our tests on nine magnetic oxides of copper, HSE06's gap was always wider than the measured one, by 1.4 eV on average.", "Coordinates of k are in the reciprocal axes of the conventional cell.", "The remaining notes are on the crystal's structure and ground state.", "r²SCAN can choose the wrong magnetic order, or give one to a crystal that really has none."], "caution": "Some of these results are doubtful; see the notes after them.", "structure": {"cell": {"a": 9.03, "b": 6.246, "c": 7.694, "beta": 118.49}, "sites": [["K", "2a", 0.0015, 0, 0.0002], ["Cu", "4b", 0.2485, 0.2454, 0.5024], ["H", "2a", 0.2051, 0, 0.716], ["H", "2a", 0.7909, 0, 0.2766], ["H", "2a", 0.9727, 0, 0.4835], ["S", "2a", 0.4213, 0, 0.2118], ["S", "2a", 0.5801, 0, 0.7886], ["O", "2a", 0.1554, 0, 0.5721], ["O", "2a", 0.3191, 0, 0.3152], ["O", "2a", 0.3143, 0, -0.0014], ["O", "2a", 0.687, 0, 1.0023], ["O", "2a", 0.6836, 0, 0.6866], ["O", "2a", 0.8404, 0, 0.4214], ["O", "4b", 0.0305, 0.3039, 0.2705], ["O", "4b", 0.4709, 0.196, 0.7291]], "relaxed_in": "r²SCAN", "starting_structure": "a calculated one from the Materials Project"}, "values": {"refractive_index_at_long_wavelengths": 1.66, "electronic_permittivity": 2.76, "refractive_index_at_589_nm": 1.68, "refractive_index_at_589_nm_by_polarisation": {"at 24° from c": 1.63, "along b": 1.67, "at 52° from a": 1.75}, "birefringence_at_long_wavelengths": 0.11, "birefringence_at_589_nm": 0.125, "abbe_number": 41, "onset_of_direct_absorption_at_1_per_μm_eV": 4.22, "onset_above_band_gap_eV": 0.05, "onset_of_direct_absorption_at_10_per_μm_eV": 4.27, "direct_absorption_at_589_nm_per_μm": 0, "efficiency_of_an_ideal_solar_cell_0.5_μm_thick_by_direct_absorption_percent": 0.0}, "ground_state": {"method": "r²SCAN", "program": "dft", "energy_above_hull_meV_per_atom": 0, "magnetic_order": "antiferromagnetic"}, "notes_on_the_results": {"notes": ["Every transition is moved up by 2.63 eV, which makes the least direct gap 4.22 eV, as in HSE06. The band gap in HSE06 is 4.18 eV, and without phonons nothing is absorbed between the two.", "The transition across r²SCAN's least direct gap, at the zone-boundary point k = (0, 0, 0.5), is forbidden or nearly so: its Kane energy 2|p|²/m is under 0.01 eV. No transition at that point up to 3.0 eV higher has a mean Kane energy of 1 eV. But absorption is strong just above that gap, so the transition across the least direct gap doesn't describe the edge.", "The polarisations' onsets lie close together: their spread, from where one reaches 1 per μm to where all do, is 0.04 eV.", "Up to 11 eV, the mean ε₂, smoothed by 0.1 eV, has peaks of 0.73 at 4.7 eV, 2.2 at 5.7 eV and 0.61 at 8.1 eV.", "The shift exceeds the gap that it corrects, so the strength of the absorption near the edge is uncertain. Where that absorption is strong, the index is uncertain too, even at long wavelengths. In a magnet one shift for all transitions is crude, and those within an ion's own shell, which colour many such crystals, are missing. Local fields, which are strong in a molecule or a molecular ion, would lower the index most along its bonds, and can halve the birefringence.", "The remaining notes are on the crystal's structure and ground state.", "Without a U, the gap in r²SCAN of a compound with moments on an open d shell can be several times too narrow."]}, "run_times": {"this_property": ["HSE06 single point with band energies (18 atoms, 45 k-points, bands at 7 k-points, spin-polarised): 2.0 min on 16 vCPUs (Intel Xeon).", "r²SCAN single point with independent-particle optics (18 atoms, 192 k-points, 48-point k-mesh for the optics, 107 bands, k·p interpolation between the k-points, spin-polarised): 99 s on 16 vCPUs (Intel Xeon).", "r²SCAN single point with independent-particle optics (18 atoms, 192 k-points, 1 k-point for the optics, 25 empty bands, spin-polarised): 1.8 min on 16 vCPUs (Intel Xeon).", "Together these used 88 vCPU-minutes."]}}